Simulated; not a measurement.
{"formula": "La2ZnO4", "space_group": "C2/m", "property": "core-level shift in X-ray photoemission", "of": {"line": "Zn 2p", "reference": "zinc, in space group 194"}, "method": {"name": "r²SCAN without spin–orbit coupling, with a core electron taken out of one atom in a supercell of 42 atoms, and the valence electrons relaxed (ΔSCF). Our own script subtracts the reference crystal's result", "program": "VASP 6.6.1, with our DFT code and pydefect 0.10.1 for a charged supercell's images", "known_error": "In our tests on 16 lines of oxides with a gap, 11 shifts were 0.4 to 1.5 eV above the measured ones, by 1.1 on average, and the others, which were Ti's and those of the narrow-gap Bi₂O₂Se, were up to 0.8 below them."}, "notes": ["The hole leaves the supercell charged. The screening part includes a correction of +0.59 eV for its periodic images, with the electrons' permittivity of 3.8 to 4.0 that our DFT code gives in r²SCAN.", "Counted from the valence band's top, as the known error's measurements of such crystals are too, a shift tells as much of that top as of the atom's charge. Counted from the Fermi level, as most spectra are, the line would lie higher by up to that top's real distance from the conduction band. The top is r²SCAN's, whose error differs between kinds of state, so a small shift between two crystals with unlike tops may be the functional's.", "A positive shift is a higher binding energy than the reference's. The initial-state part is from the level's depth in the ground state, and the screening part is positive where the hole is screened less well than in the reference. Satellites, vibrations and surfaces are left out.", "The level's depth is from the crystal's own cell, and the screening part from two runs of the supercell with the same settings, with the hole and without. There the hole's atom is a species of its own, and the others may have softer PAW files.", "The reference was calculated at its measured structure.", "The remaining notes are on the crystal's structure and ground state.", "The gap in r²SCAN is typically 20 to 30% too narrow, by our tests."], "caution": "The crystal's structure or ground state is in some doubt; see the notes after the results.", "values": {"binding_energy_from_the_valence_band_top_eV": 1020.3, "binding_energy_shift_eV": -1.5, "initial_state_part_eV": -3.28, "screening_part_eV": 1.79, "counted_from": "the valence band's top", "reference_counted_from": "the Fermi level"}, "structure": {"cell": {"a": 13.957, "b": 3.816, "c": 10.078, "beta": 118.47}, "sites": [["La", "4i", 0.1161, 0, 0.4512], ["La", "4i", 0.3482, 0, 0.1868], ["Zn", "4i", 0.341, 0, 0.7846], ["O", "4i", 0.0756, 0, 0.6561], ["O", "4i", 0.2588, 0, 0.3637], ["O", "4i", 0.2907, 0, 0.9221], ["O", "4i", 0.4447, 0, 0.7211]], "relaxed_in": "r²SCAN", "starting_structure": "a guess, made by putting other elements into another crystal's structure, and relaxing or resizing it with learned potentials"}, "ground_state": {"method": "r²SCAN", "program": "our DFT code", "energy_above_hull_meV_per_atom": 47, "magnetic_order": "none"}, "notes_on_the_results": {"notes": ["The remaining notes are on the crystal's structure and ground state.", "Another structure of this formula, one from the Materials Project in space group Pnma, lies 10 meV per atom below the crystal."]}, "run_times": {"this_property": ["Our DFT code, r²SCAN DFPT permittivity and Born charges with their ground state (14 atoms, 48 k-points, further k-points of its own for the field's response): 17 s on 16 vCPUs (Intel Xeon).", "pydefect, image-charge correction: 1 s on 4 vCPUs (Intel Xeon).", "Its runs, timed or not, include those on its reference."]}}